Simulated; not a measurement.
{"material": "amorphous Ge₄₅As₆Se₄₉", "nominal_atomic_percent": {"As": 6.0, "Ge": 45.0, "Se": 49.0}, "how_its_cells_were_made": "A learned potential (a NEP) cooled 6 melts of about 100 atoms (starting temperature 1200 K) at 0.7 K/ps, under 0.3 GPa, and another, PET-MAD, annealed them. VASP, in r²SCAN+rVV10 without spin, then relaxed each glass's atoms and volume at 0 K. The melts were cooled under a load, which was chosen to bring six trial glasses near their measured densities. So fast a quench leaves more disorder than a real glass has, and the composition may really crystallise or unmix.", "cell": "Number 2 of 6. One cell's values scatter about the glass's.", "atoms_in_the_cell": {"As": 6, "Ge": 45, "Se": 49}, "structure": {"method": "A learned potential's quench, last relaxed in r²SCAN+rVV10 by our DFT code.", "cubic_cell_side_angstrom": 14.059, "positions_angstrom": {"As": [[2.72, 4.24, 9.6], [7.43, 5.56, 11.22], [7.26, 11.38, 13.81], [0.47, 3.74, 8.7], [2.45, 6.36, 10.89], [4.9, 11.96, 0.15]], "Ge": [[1.71, 10.8, 6.62], [3.62, 6.77, 2.2], [5.16, 7.15, 7.38], [0.51, 7.72, 9.95], [9.46, 0.37, 4.8], [12.78, 1.32, 3.49], [12.45, 6.39, 10.43], [1.11, 3.33, 5.36], [3.29, 0.51, 6.9], [1.62, 5.92, 13.48], [5.15, 12.81, 4.7], [3.93, 5.01, 7.58], [13.07, 12.25, 8.31], [6.52, 2.19, 9.67], [3.28, 9.82, 11.97], [11.74, 10.78, 12.28], [4.66, 3.79, 1.04], [7.63, 12.77, 4.14], [8.79, 1.48, 1.8], [11.28, 1.0, 9.78], [10.11, 9.92, 4.8], [7.8, 5.33, 13.69], [7.68, 4.58, 7.16], [9.71, 8.21, 1.23], [11.23, 8.49, 13.28], [1.15, 9.99, 10.78], [7.21, 7.52, 0.9], [2.08, 13.32, 3.88], [2.08, 3.77, 2.92], [13.26, 10.31, 5.93], [9.69, 5.28, 3.15], [13.61, 5.62, 7.35], [7.77, 13.89, 13.93], [9.23, 4.02, 5.26], [10.33, 3.47, 1.53], [9.53, 12.54, 7.51], [9.83, 1.8, 7.95], [9.65, 13.51, 10.86], [7.76, 11.24, 2.13], [0.38, 9.66, 0.48], [7.33, 8.22, 4.61], [9.93, 9.42, 9.1], [12.86, 11.29, 2.64], [13.37, 4.11, 10.92], [4.29, 8.01, 10.68]], "Se": [[10.06, 10.55, 1.79], [2.49, 5.35, 5.77], [7.39, 6.1, 3.0], [7.97, 0.42, 7.47], [0.77, 7.7, 7.59], [0.46, 13.68, 2.26], [10.41, 7.41, 11.26], [8.52, 11.67, 9.72], [3.86, 0.89, 4.37], [7.48, 6.83, 7.85], [10.19, 4.85, 13.66], [5.61, 3.43, 6.86], [10.64, 12.78, 12.92], [11.45, 5.87, 8.33], [4.94, 7.92, 5.19], [4.46, 9.08, 8.56], [11.36, 9.02, 6.84], [11.07, 2.84, 6.21], [13.31, 5.01, 5.09], [13.44, 0.17, 9.65], [8.05, 1.04, 11.67], [6.84, 3.15, 0.31], [4.84, 12.64, 7.06], [4.22, 5.79, 13.9], [11.1, 7.16, 2.94], [0.07, 11.29, 12.56], [5.42, 0.22, 0.46], [8.09, 11.14, 5.99], [4.44, 4.51, 3.32], [11.82, 11.98, 4.88], [13.93, 9.39, 3.78], [0.75, 3.67, 12.73], [1.25, 5.9, 2.06], [10.74, 0.09, 2.59], [12.67, 3.14, 1.81], [3.5, 11.48, 3.51], [2.79, 2.35, 1.02], [12.03, 10.43, 9.93], [6.48, 7.79, 11.57], [4.38, 11.91, 11.82], [7.9, 2.29, 4.18], [6.23, 9.6, 2.85], [11.41, 2.76, 11.36], [8.68, 3.56, 9.15], [1.44, 11.66, 9.04], [5.56, 4.11, 10.99], [13.45, 7.65, 13.37], [2.8, 9.22, 0.15], [1.11, 13.28, 6.1]]}}, "density": {"method": "The volume that VASP's r²SCAN+rVV10 gave after the learned potential's quench.", "known_error": "It was about 4% under the measured density in 32 chalcogenide glasses and films.", "g_per_cm3": 4.53}, "thermal_conductivity": {"method": "Calculated by the harmonic theory of Allen and Feldman, in r²SCAN+rVV10 without spin, by our plane-wave PAW DFT code. That relaxed the cell's atoms again at its volume, to 0.003 eV/Å, and found its force constants by perturbation theory, at 300 eV and Γ. They were interpolated to 4×4×4 wavevectors, with the long-ranged forces of the Born charges. A mode's diffusivity sums its couplings to the others by the heat flux, and we gave that sum's delta function a Gaussian's standard deviation of 0.42 meV, which is four spacings of the lower half of the modes. The modes have Bose–Einstein statistics, and the structure is frozen at every temperature. Anharmonicity, the long free paths of sound waves, any electrons' heat and a film's interfaces are left out.", "known_error": "It usually reads low, and it failed its check on changes. For about 35 chalcogenide glasses and films at room temperature, it gave a median of about 0.75 of the measured value, and 0.6 to 1.15 for eight in ten. Most bulk selenides read about 0.7, as did Ge₂Sb₂Te₅, the best-measured film, while one laboratory's films and two Te-rich glasses mostly read high. It followed the changes among bulk Ge–Ga–Se glasses, but among like tellurides it did worse than assuming none. Other temperatures are unchecked, and many such glasses soften or crystallise below 600 K.", "at_300_k_w_per_m_k": 0.171, "along_x_y_and_z_at_300_k_w_per_m_k": [0.161, 0.16, 0.191], "by_temperature_w_per_m_k": {"100 K": 0.15, "150 K": 0.162, "200 K": 0.167, "250 K": 0.169, "300 K": 0.171, "400 K": 0.172, "500 K": 0.173, "600 K": 0.173}}, "dielectric_response": {"method": "Perturbation theory in r²SCAN+rVV10 by our DFT code, on one shifted k-point, with the ions' part from the harmonic modes at Γ. One soft mode can dominate that part in a cell.", "known_error": "These weren't checked against measurements, and defect levels in a quenched cell's gap can inflate them. In 99 chalcogenide cells the electronic constant was a median 6% above that of a method in VASP, and the static one 9%. In this cell, the program warned that the k-points may be too few for this response.", "electronic_dielectric_constant": 11.3, "static_dielectric_constant": 17.6, "mean_born_charges_e": {"As": -0.03, "Ge": 1.96, "Se": -1.8}}, "run_times": ["r²SCAN+rVV10 relaxation, perturbation theory with a field and Allen–Feldman sums in our DFT code (100 atoms): 1,042 s on 16 vCPUs (AMD EPYC)."]}